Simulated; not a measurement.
{"formula": "CoTeBr", "space_group": "R3m", "property": "band gap", "method": {"name": "HSE06, without phonons or spin–orbit coupling, but for the values that name the coupling", "program": "dft", "known_error": "In our tests on eight compounds of Cr, Fe, Co or Ni without moments, HSE06's gap was always wider than the measured one, by 0.5 to 2.3 eV, about as much as it lay above plain r²SCAN's."}, "notes": ["If this gap lies between the filled and the empty d levels of Co, HSE06 may overstate it, since in pyrite it sets such levels over 1 eV farther apart than GW does (Zhang and Jiang, 2021, Front. Chem. 9, 747972).", "HSE06's band edges were sought on its k-mesh, at points where the ground state's bands lie at or near their edges, and where its own levels pointed to a narrower gap. So a place that symmetry doesn't fix is usually taken from those bands, and is only rough.", "The change that spin–orbit coupling makes to the gap is from HSE06 made self-consistent with it.", "Coordinates of k are in the reciprocal axes of the conventional cell."], "caution": "The crystal's structure or ground state is in some doubt; see the notes after the results.", "values": {"band_gap_eV": 1.54, "gap_type": "indirect", "valence_top_at": "near k = (0.01, 0.11, 0.11)", "conduction_bottom_at": "near k = (0.25, 0.25, 0)", "least_direct_gap_eV": 2.56, "least_direct_gap_at": "near k = (0.25, 0, 1)", "band_gap_with_spin_orbit_eV": 1.32, "least_direct_gap_with_spin_orbit_eV": 2.34}, "structure": {"cell": {"a": 3.592, "c": 18.802}, "sites": [["Co", "3a", 0, 0, 0], ["Te", "3a", 0, 0, 0.2592], ["Br", "3a", 0, 0, 0.742]], "relaxed_in": "r²SCAN+rVV10", "starting_structure": "a calculated one from the Open Quantum Materials Database"}, "ground_state": {"method": "r²SCAN+rVV10", "program": "dft", "energy_above_hull_meV_per_atom": 114, "band_gap_eV": 0.95, "band_gap_with_spin_orbit_eV": 0.76, "magnetic_order": "none"}, "notes_on_the_results": {"notes": ["The remaining notes are on the crystal's structure and ground state.", "Another structure of this formula, one from OQMD in space group C2/m, lies 11 meV per atom below the crystal."]}, "run_times": {"this_property": ["HSE06 single point with band energies, 2 runs (3 atoms): 4 s (50 k-points, bands at 5 k-points) and 10 s (256 k-points, bands at 4 k-points) on 16 vCPUs (AMD EPYC).", "HSE06+SOC single point with band energies (3 atoms, 50 k-points, bands at 5 k-points): 22 s on 16 vCPUs (AMD EPYC).", "Together these used 9.6 vCPU-minutes."]}}